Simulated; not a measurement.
{"formula": "SnV2WO8", "space_group": "Cmmm", "property": "band gap", "method": {"name": "HSE06, without phonons or spin–orbit coupling, but for the values that name the coupling", "program": "dft", "known_error": "In our tests on seven magnetic oxides of Ti or V, HSE06's gap was 0.9 to 2.2 eV wider than the measured one."}, "notes": ["Whether the gap is direct is judged in the zone of the magnetic cell, which is twice as large as the crystal's primitive cell and folds its bands.", "HSE06 can hold up moments and open a false gap in a compound that is really a metal, as many with one d electron or a mixed valence are.", "That is with the moments along c, and is only an estimate, since a magnet's band edges may be other states in the two methods.", "The remaining notes are on the crystal's structure and ground state.", "r²SCAN+U can choose the wrong magnetic order, or give one to a crystal that really has none."], "values": {"band_gap_eV": 1.21, "gap_type": "direct", "least_direct_gap_eV": 1.21, "band_gap_with_spin_orbit_eV": 1.2, "sizes_of_the_largest_moments_within_atomic_spheres_μB": {"V": 1.53}}, "structure": {"cell": {"a": 6.482, "b": 6.604, "c": 6.205}, "sites": [["Sn", "2a", 0, 0, 0], ["V", "4l", 0, 0.5, 0.2509], ["W", "2d", 0, 0, 0.5], ["O", "4g", 0.3065, 0, 0], ["O", "4h", 0.2931, 0, 0.5], ["O", "8n", 0, 0.197, 0.269]], "relaxed_in": "r²SCAN+U (U = 1 eV on V and 3 eV on W)", "starting_structure": "a calculated one from the Alexandria database"}, "ground_state": {"method": "r²SCAN+U", "program": "dft", "energy_above_hull_meV_per_atom": 63, "band_gap_eV": 0.41, "band_gap_with_spin_orbit_eV": 0.4, "magnetic_order": "antiferromagnetic"}, "notes_on_the_results": {"notes": ["The gap with spin–orbit coupling is HSE06's, less the 0.01 eV that the coupling takes from the gap in r²SCAN+U on this structure."]}, "run_times": {"this_property": ["HSE06 single point (24 atoms, 36 k-points, spin-polarised): 3.7 min on 16 vCPUs (AMD EPYC)."]}}